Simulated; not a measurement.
{"series": "Wet etching by NH₃, with 3 further water molecules: Si(NH₂)₃ bound to SiH₃ through a bridge", "what_changes": "the bridge", "about": "These values are gathered from the members' own records, and the series may have further members that aren't given here. A pair of members is compared in the methods that have both. The methods disagree on it if two put it in opposite orders, each by more than any stated margin, and it's otherwise too close to tell if one is within that margin. Signs are counted likewise. A percentage is null where the mean size is within the margin. Agreement between methods doesn't show that they're right.", "quantities": [{"quantity": "the free-energy barrier at 25 °C, in kJ/mol, as the largest rise from the separate reactants, their complex or an intermediate", "methods_and_checks": ["Each cluster is a free molecule, whose name gives the bond that breaks after a dash, or as atoms 1 and 2 of its SMILES, and one step's rate isn't a film's etch rate. The functionals' values are def2-TZVPD single points by PySCF 2.15.1, in SMD water unless another continuum is named, on B3LYP-D4's structures, which a learned potential proposed, and with B3LYP-D4's vibrations. Any CCSD(T) is Psi4 1.11's DLPNO, with MP2's correction to the basis limit and ωB97M-V's solvation. The separate reactants are the cluster alone, and the etchant with its waters, each at 1 mol/L but for water, which is pure. Every method's barrier is along the path whose top is the lowest found by ωB97M-V, though it may start from a minimum beside that path, and every method's highest free energy is on that same path, which needn't be the lowest by the other methods. These calculations missed their check against measurements. ωB97M-V's barriers are 13 kJ/mol (17%) off on average for molecules in water, and order 49 of 53 clearly different pairs rightly, but its differences are about as far off as the measured ones are large. Against films' etch rates it's 27 kJ/mol (30%) off for Si, Ge and their compounds, and 44 (54%) too low for metals' oxides. It orders only 24 of 35 clear pairs of films rightly, and wrongly makes nitride faster than silica in dilute HF, and Ge slower than Si in H₂O₂."], "members": [{"member": "Si(NH₂)₃–NHSiH₃", "note": "Associative.", "ωB97M-V": 109.7, "PBE0-D3(BJ)": 98.1, "r²SCAN-D4": 96.2, "LC-ωPBE-D3(BJ)": 102.3, "ωB97M-V in C-PCM": 127.5}, {"member": "Si(NH₂)₃–N(SiH₃)₂", "note": "Associative.", "ωB97M-V": 117.5, "PBE0-D3(BJ)": 113.6, "r²SCAN-D4": 112.6, "LC-ωPBE-D3(BJ)": 121.9, "ωB97M-V in C-PCM": 131.3}], "agreement": {"margin": 4.0, "all methods": {"on_each_member's_sign": {"agree": 2, "disagree": 0}, "on_each_pair's_order": {"agree": 0, "disagree": 0, "too_close_to_tell": 1}}, "PBE0-D3(BJ) against ωB97M-V": {"on_each_member's_sign": {"agree": 2, "disagree": 0}, "on_each_pair's_order": {"agree": 1, "disagree": 0}, "mean_difference": -7.75, "mean_absolute_difference_as_percent_of_the_mean_size": 6.8, "mean_absolute_difference_in_changes_between_members_as_percent_of_their_mean_size": 98.7}, "r²SCAN-D4 against ωB97M-V": {"on_each_member's_sign": {"agree": 2, "disagree": 0}, "on_each_pair's_order": {"agree": 1, "disagree": 0}, "mean_difference": -9.2, "mean_absolute_difference_as_percent_of_the_mean_size": 8.1, "mean_absolute_difference_in_changes_between_members_as_percent_of_their_mean_size": 110.3}, "LC-ωPBE-D3(BJ) against ωB97M-V": {"on_each_member's_sign": {"agree": 2, "disagree": 0}, "on_each_pair's_order": {"agree": 1, "disagree": 0}, "mean_difference": -1.5, "mean_absolute_difference_as_percent_of_the_mean_size": 5.2, "mean_absolute_difference_in_changes_between_members_as_percent_of_their_mean_size": 151.3}, "ωB97M-V in C-PCM against ωB97M-V": {"on_each_member's_sign": {"agree": 2, "disagree": 0}, "on_each_pair's_order": {"agree": 0, "disagree": 0, "too_close_to_tell": 1}, "mean_difference": 15.8, "mean_absolute_difference_as_percent_of_the_mean_size": 13.9, "mean_absolute_difference_in_changes_between_members_as_percent_of_their_mean_size": 51.3}}}, {"quantity": "the path's highest free energy above the separate reactants at 25 °C, in kJ/mol", "methods_and_checks": ["Each cluster is a free molecule, whose name gives the bond that breaks after a dash, or as atoms 1 and 2 of its SMILES, and one step's rate isn't a film's etch rate. The functionals' values are def2-TZVPD single points by PySCF 2.15.1, in SMD water unless another continuum is named, on B3LYP-D4's structures, which a learned potential proposed, and with B3LYP-D4's vibrations. Any CCSD(T) is Psi4 1.11's DLPNO, with MP2's correction to the basis limit and ωB97M-V's solvation. The separate reactants are the cluster alone, and the etchant with its waters, each at 1 mol/L but for water, which is pure. Every method's barrier is along the path whose top is the lowest found by ωB97M-V, though it may start from a minimum beside that path, and every method's highest free energy is on that same path, which needn't be the lowest by the other methods. These calculations missed their check against measurements. ωB97M-V's barriers are 13 kJ/mol (17%) off on average for molecules in water, and order 49 of 53 clearly different pairs rightly, but its differences are about as far off as the measured ones are large. Against films' etch rates it's 27 kJ/mol (30%) off for Si, Ge and their compounds, and 44 (54%) too low for metals' oxides. It orders only 24 of 35 clear pairs of films rightly, and wrongly makes nitride faster than silica in dilute HF, and Ge slower than Si in H₂O₂."], "members": [{"member": "Si(NH₂)₃–NHSiH₃", "ωB97M-V": 109.7, "PBE0-D3(BJ)": 98.1, "r²SCAN-D4": 94.2, "LC-ωPBE-D3(BJ)": 102.3, "ωB97M-V in C-PCM": 127.5}, {"member": "Si(NH₂)₃–N(SiH₃)₂", "ωB97M-V": 117.5, "PBE0-D3(BJ)": 112.4, "r²SCAN-D4": 105.0, "LC-ωPBE-D3(BJ)": 118.8, "ωB97M-V in C-PCM": 131.3}], "agreement": {"margin": 4.0, "all methods": {"on_each_member's_sign": {"agree": 2, "disagree": 0}, "on_each_pair's_order": {"agree": 0, "disagree": 0, "too_close_to_tell": 1}}, "PBE0-D3(BJ) against ωB97M-V": {"on_each_member's_sign": {"agree": 2, "disagree": 0}, "on_each_pair's_order": {"agree": 1, "disagree": 0}, "mean_difference": -8.35, "mean_absolute_difference_as_percent_of_the_mean_size": 7.4, "mean_absolute_difference_in_changes_between_members_as_percent_of_their_mean_size": 83.3}, "r²SCAN-D4 against ωB97M-V": {"on_each_member's_sign": {"agree": 2, "disagree": 0}, "on_each_pair's_order": {"agree": 1, "disagree": 0}, "mean_difference": -14.0, "mean_absolute_difference_as_percent_of_the_mean_size": 12.3, "mean_absolute_difference_in_changes_between_members_as_percent_of_their_mean_size": 38.5}, "LC-ωPBE-D3(BJ) against ωB97M-V": {"on_each_member's_sign": {"agree": 2, "disagree": 0}, "on_each_pair's_order": {"agree": 1, "disagree": 0}, "mean_difference": -3.05, "mean_absolute_difference_as_percent_of_the_mean_size": 3.8, "mean_absolute_difference_in_changes_between_members_as_percent_of_their_mean_size": 111.5}, "ωB97M-V in C-PCM against ωB97M-V": {"on_each_member's_sign": {"agree": 2, "disagree": 0}, "on_each_pair's_order": {"agree": 0, "disagree": 0, "too_close_to_tell": 1}, "mean_difference": 15.8, "mean_absolute_difference_as_percent_of_the_mean_size": 13.9, "mean_absolute_difference_in_changes_between_members_as_percent_of_their_mean_size": 51.3}}}, {"quantity": "the free energy of the whole reaction with the neutral reagent, between separate molecules with no explicit water at 25 °C, in kJ/mol", "methods_and_checks": ["Each cluster is a free molecule, whose name gives the bond that breaks after a dash, or as atoms 1 and 2 of its SMILES, and one step's rate isn't a film's etch rate. The functionals' values are def2-TZVPD single points by PySCF 2.15.1, in SMD water unless another continuum is named, on B3LYP-D4's structures, which a learned potential proposed, and with B3LYP-D4's vibrations. Any CCSD(T) is Psi4 1.11's DLPNO, with MP2's correction to the basis limit and ωB97M-V's solvation. The separate reactants are the cluster alone, and the etchant with its waters, each at 1 mol/L but for water, which is pure.", "Against eight measured equilibria, ωB97M-V's net reactions are 28 kJ/mol (109%) too favourable for the four in which HF replaces a borate's OH, and 6 (47%) off on average for the rest."], "members": [{"member": "Si(NH₂)₃–NHSiH₃", "ωB97M-V": 11.3, "PBE0-D3(BJ)": 12.2, "r²SCAN-D4": 11.6, "LC-ωPBE-D3(BJ)": 12.8, "CCSD(T)": 12.3, "ωB97M-V in C-PCM": 11.4}, {"member": "Si(NH₂)₃–N(SiH₃)₂", "ωB97M-V": 11.4, "PBE0-D3(BJ)": 12.9, "r²SCAN-D4": 10.6, "LC-ωPBE-D3(BJ)": 15.4, "CCSD(T)": 10.7, "ωB97M-V in C-PCM": 11.5}], "agreement": {"margin": 4.0, "all methods": {"on_each_member's_sign": {"agree": 2, "disagree": 0}, "on_each_pair's_order": {"agree": 0, "disagree": 0, "too_close_to_tell": 1}}, "PBE0-D3(BJ) against ωB97M-V": {"on_each_member's_sign": {"agree": 2, "disagree": 0}, "on_each_pair's_order": {"agree": 0, "disagree": 0, "too_close_to_tell": 1}, "mean_difference": 1.2, "mean_absolute_difference_as_percent_of_the_mean_size": 10.6, "mean_absolute_difference_in_changes_between_members_as_percent_of_their_mean_size": null}, "r²SCAN-D4 against ωB97M-V": {"on_each_member's_sign": {"agree": 2, "disagree": 0}, "on_each_pair's_order": {"agree": 0, "disagree": 0, "too_close_to_tell": 1}, "mean_difference": -0.25, "mean_absolute_difference_as_percent_of_the_mean_size": 4.8, "mean_absolute_difference_in_changes_between_members_as_percent_of_their_mean_size": null}, "LC-ωPBE-D3(BJ) against ωB97M-V": {"on_each_member's_sign": {"agree": 2, "disagree": 0}, "on_each_pair's_order": {"agree": 0, "disagree": 0, "too_close_to_tell": 1}, "mean_difference": 2.75, "mean_absolute_difference_as_percent_of_the_mean_size": 24.2, "mean_absolute_difference_in_changes_between_members_as_percent_of_their_mean_size": null}, "CCSD(T) against ωB97M-V": {"on_each_member's_sign": {"agree": 2, "disagree": 0}, "on_each_pair's_order": {"agree": 0, "disagree": 0, "too_close_to_tell": 1}, "mean_difference": 0.15, "mean_absolute_difference_as_percent_of_the_mean_size": 7.5, "mean_absolute_difference_in_changes_between_members_as_percent_of_their_mean_size": null}, "ωB97M-V in C-PCM against ωB97M-V": {"on_each_member's_sign": {"agree": 2, "disagree": 0}, "on_each_pair's_order": {"agree": 0, "disagree": 0, "too_close_to_tell": 1}, "mean_difference": 0.1, "mean_absolute_difference_as_percent_of_the_mean_size": 0.9, "mean_absolute_difference_in_changes_between_members_as_percent_of_their_mean_size": null}}}]}